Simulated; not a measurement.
{"formula": "Li3FeV(P2O7)2", "space_group": "P1", "property": "refractive index and optical absorption", "method": {"name": "r²SCAN+U by independent particles, moved to HSE06's gap, without excitons, local fields, phonons or spin–orbit coupling", "program": "dft", "known_error": "We have no test on magnets, and in our tests on 54 other crystals with direct gaps over 1.2 eV, it missed the refractive index measured below the gap by 3% on average."}, "notes": ["In a magnet one shift for all transitions is crude, and those within an ion's own shell, which colour many such crystals, are missing.", "HSE06 can hold up moments and open a false gap in a compound that is really a metal, as many with one d electron or a mixed valence are.", "The onsets share the error of HSE06's gap. In our tests on 44 magnetic insulators of 3d metals, HSE06 missed the measured gap, mostly an edge of absorption, by 0.7 eV on average, and was usually too wide.", "Coordinates of k are in the reciprocal axes of the conventional cell.", "The remaining notes are on the crystal's structure and ground state.", "In our tests on oxides, the gap in r²SCAN with a U missed measured ones by 0.5 eV on average, and was about as often too wide as too narrow.", "r²SCAN+U can choose the wrong magnetic order, or give one to a crystal that really has none."], "caution": "Some of these results are doubtful; see the notes after them.", "structure": {"cell": {"a": 4.939, "b": 7.006, "c": 8.183, "alpha": 90.21, "beta": 90.53, "gamma": 108.82}, "sites": [["Li", "1a", 0, 0, 0], ["Li", "1a", 0.1211, 0.4341, 0.6909], ["Li", "1a", 0.6625, 0.6811, 0.4983], ["Fe", "1a", 0.6359, 0.6136, 0.8681], ["V", "1a", 0.0488, 0.0623, 0.3496], ["P", "1a", 0.0528, 0.4189, 0.0704], ["P", "1a", 0.2349, 0.8649, 0.6727], ["P", "1a", 0.4326, 0.8156, 0.1747], ["P", "1a", 0.633, 0.2516, 0.558], ["O", "1a", 0.0408, 0.843, 0.8169], ["O", "1a", 0.0701, 0.8575, 0.5119], ["O", "1a", 0.2122, 0.4093, 0.9133], ["O", "1a", 0.2067, 0.9217, 0.1802], ["O", "1a", 0.2645, 0.5791, 0.1948], ["O", "1a", 0.3947, 0.711, 0.6675], ["O", "1a", 0.4456, 0.2434, 0.4111], ["O", "1a", 0.4669, 0.0853, 0.6888], ["O", "1a", 0.5876, 0.847, 0.0138], ["O", "1a", 0.635, 0.863, 0.3223], ["O", "1a", 0.7119, 0.4522, 0.6498], ["O", "1a", 0.7916, 0.4797, 0.0418], ["O", "1a", 0.9169, 0.2149, 0.5235], ["O", "1a", 0.9868, 0.2197, 0.1615]], "relaxed_in": "r²SCAN+U (U = 2.5 eV on Fe and 1 eV on V)", "starting_structure": "a calculated one from the Materials Project"}, "values": {"refractive_index_at_long_wavelengths": 1.62, "electronic_permittivity": 2.63, "refractive_index_at_589_nm": 1.64, "refractive_index_at_589_nm_by_polarisation": {"at 54° from a": 1.61, "at 49° from a": 1.64, "at 39° from c": 1.66}, "birefringence_at_long_wavelengths": 0.038, "birefringence_at_589_nm": 0.044, "abbe_number": null, "onset_of_direct_absorption_at_1_per_μm_eV": 4.25, "onset_above_band_gap_eV": 2.05, "onset_of_direct_absorption_at_10_per_μm_eV": 4.45, "direct_absorption_at_589_nm_per_μm": 0, "efficiency_of_an_ideal_solar_cell_0.5_μm_thick_by_direct_absorption_percent": 0.2}, "ground_state": {"method": "r²SCAN+U", "program": "dft", "energy_above_hull_meV_per_atom": 10, "magnetic_order": "ferromagnetic", "kind_of_order_is_decided_in_this_method": false}, "notes_on_the_results": {"notes": ["Every transition is moved up by 1.56 eV, which makes the least direct gap 3.32 eV, as in HSE06. The band gap in HSE06 is 2.20 eV, and without a phonon or the flip of a spin nothing is absorbed between the two.", "The transition across r²SCAN+U's least direct gap, at the zone-boundary point k = (0.5, 0, −0.5), is forbidden or nearly so: its Kane energy 2|p|²/m is under 0.01 eV. No transition at that point up to 3.0 eV higher has a mean Kane energy of 1 eV.", "Direct absorption that is under 1 per μm, but can still matter in a thick piece, begins at the least direct gap of 3.32 eV.", "Some polarisation reaches 1 per μm at 3.57 eV, but from 3.60 to 4.23 eV none does, and only at 5.24 eV do they all. The first polarisation lies at 44° from a and the last at 43° from a, 83° apart. In between, the strongest absorption falls back to 0.00 per μm, at 3.76 eV.", "Up to 10 eV, the mean ε₂, smoothed by 0.1 eV, has peaks of 0.35 at 4.4 eV, 0.26 at 5.2 eV, 0.49 at 6.3 eV and 1.2 at 8.7 eV.", "The mean index rises by 0.0122 from 656 to 486 nm, for an Abbe number of 52.4, which doesn't count, since with the flip of a spin the crystal could absorb some of that light across its band gap.", "Sunlight (AM1.5G) offers 10.6 mA/cm² above the band gap of 2.20 eV, of which a film 500 nm thick on a mirror, with no reflection at its front, absorbs 0.1 by direct transitions. With only the radiative loss of a perfect absorber with that gap, a film's efficiency would be 0.2%.", "A weaker band lies below the main absorption, and the onset at 1 per μm may be either's.", "The remaining notes are on the crystal's structure and ground state.", "The magnetic order is undecided, since the lowest states are too close to rank with confidence."]}, "run_times": {"this_property": ["HSE06 single point with band energies (23 atoms, 32 k-points, bands at 6 k-points, spin-polarised): 3.7 min on 16 vCPUs (AMD EPYC).", "r²SCAN+U single point with independent-particle optics (23 atoms, 192 k-points, 146 bands, k·p interpolation between the k-points, spin-polarised): 3.7 min on 16 vCPUs (Intel Xeon).", "r²SCAN+U single point with independent-particle optics (23 atoms, 192 k-points, 1 k-point for the optics, 42 empty bands, spin-polarised): 2.9 min on 16 vCPUs (AMD EPYC).", "Together these used 2.8 vCPU-hours."]}}